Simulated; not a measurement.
{"formula": "Ca2ZnN", "space_group": "Cmcm", "property": "Bader charges", "method": {"name": "r²SCAN, with Bader's analysis of the density", "program": "our DFT code", "known_error": "In our tests on over 100 crystals, our DFT code's and VASP's mean charges of an element differed by 0.01 e in the median, and by about 0.3 e at most, in perchlorates, where our DFT code's match a calculation with all the electrons."}, "notes": ["A Bader charge is not an oxidation state: in a salt it's usually smaller, and in an alloy it also counts how the atoms share the space.", "Our own script averages the atoms' charges, and gives any maximum of the density on a bond between two like atoms of a non-metal or metalloid to those atoms.", "Electrons between the atoms, as in an electride, count as an atom's unless the density has a maximum there."], "structure": {"cell": {"a": 3.532, "b": 19.088, "c": 4.829}, "sites": [["Ca", "4c", 0, 0.1117, 0.25], ["Ca", "4c", 0, 0.2822, 0.25], ["Zn", "4c", 0, 0.4728, 0.25], ["N", "4c", 0, 0.6951, 0.25]], "relaxed_in": "r²SCAN", "starting_structure": "a calculated one, made by putting other elements into a structure from the Materials Project or the Crystallography Open Database and relaxing it with the learned potential PET-OMat"}, "values": {"mean_charges_e": {"Ca": 1.37, "Zn": -0.73, "N": -2.02}, "mean_basin_volumes_Å3": {"Ca": 14.6, "Zn": 31.2, "N": 21.0}}, "ground_state": {"method": "r²SCAN", "program": "our DFT code", "energy_above_hull_meV_per_atom": 62, "magnetic_order": "none"}, "run_times": {"this_property": ["Our DFT code, r²SCAN single point with Bader charges (8 atoms, 560 k-points): 41 s on 4 vCPUs (Intel Xeon)."]}}